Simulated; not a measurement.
{"formula": "V3Mn2", "space_group": "P4/mmm", "property": "magnetic ordering temperature, exchange couplings and magnons", "method": {"name": "r²SCAN linear response, with a classical Monte Carlo", "program": "The DFT code and UppASD 6.0.2"}, "notes": ["The spins are turned slightly, with all the electrons free to relax, and the energy is mapped on E = −Σ J e·e over pairs of unit vectors, so a positive J favours parallel spins.", "The model leaves out anisotropy, which can hold a collinear order against a small gain.", "The Curie–Weiss temperature is much rougher than an ordering temperature, and can have the wrong sign where couplings compete.", "A coupling's neighbours are the number of such pairs that an atom of its first site has, on average.", "An element's sites are numbered as they come in the structure.", "The remaining notes are on the crystal's structure and ground state.", "r²SCAN can give a metal moments that are too large, or that the real one lacks, and can choose the wrong order.", "r²SCAN's large moments on V made several metals' volumes over 5% too large in our tests."], "caution": "Some of these results are doubtful; see the notes after them.", "structure": {"cell": {"a": 2.956, "c": 14.862}, "sites": [["V", "1a", 0, 0, 0], ["V", "1d", 0.5, 0.5, 0.5], ["V", "2g", 0, 0, 0.1997], ["V", "2g", 0, 0, 0.3979], ["Mn", "2h", 0.5, 0.5, 0.0995], ["Mn", "2h", 0.5, 0.5, 0.2978]], "relaxed_in": "r²SCAN", "starting_structure": "a calculated one from the Alexandria database"}, "values": {"curie_temperature_K": null, "mean_field_temperature_K": null, "curie_weiss_temperature_K": -6850, "model_keeps_the_order": false, "magnon_bandwidth_meV": null, "mean_spins_with_what_they_induce_μB": {"V1": 2.17, "V3": 2.13, "V4": 0.95, "Mn1": 2.38, "Mn2": 1.94}, "chief_couplings": [{"pair": "V3–Mn2", "distance_Å": 2.55, "neighbours": 4, "spins": "opposed", "J_meV": -153.5}, {"pair": "V1–Mn1", "distance_Å": 2.56, "neighbours": 8, "spins": "opposed", "J_meV": -159.2}, {"pair": "V4–Mn2", "distance_Å": 2.57, "neighbours": 4, "spins": "opposed", "J_meV": -96.6}, {"pair": "V3–Mn1", "distance_Å": 2.57, "neighbours": 4, "spins": "opposed", "J_meV": -156.0}, {"pair": "V3–V4", "distance_Å": 2.94, "neighbours": 1, "spins": "parallel", "J_meV": -21.8}, {"pair": "Mn1–Mn2", "distance_Å": 2.95, "neighbours": 1, "spins": "parallel", "J_meV": -23.3}, {"pair": "V3–V3", "distance_Å": 2.96, "neighbours": 4, "spins": "parallel", "J_meV": -52.2}, {"pair": "Mn1–Mn1", "distance_Å": 4.18, "neighbours": 8, "spins": "parallel", "J_meV": -21.5}, {"pair": "V4–V4", "distance_Å": 4.24, "neighbours": 4, "spins": "parallel", "J_meV": 11.1}, {"pair": "V1–V1", "distance_Å": 2.96, "neighbours": 4, "spins": "parallel", "J_meV": -53.7}]}, "ground_state": {"method": "r²SCAN", "program": "dft", "energy_above_hull_meV_per_atom": 8, "magnetic_order": "ferrimagnetic"}, "notes_on_the_results": {"notes": ["In this calculation it is a metal. The moment on V2 (0.14 μB) counts as induced, and not as a spin. Induced moments are by Hirshfeld's partitioning.", "All of one atom's couplings add up to: V1 +1030, V3 +992, V4 +279, Mn1 +940, Mn2 +785 meV. In such a sum each counts as positive where it favours this order. The model fades them out between 12 and 24 Å, and each sum is of the faded ones, though the chief couplings are given whole. In the model, parallel spins lie 1180 meV per spin above this order, with the structure held.", "Cooled in UppASD, the model ends in another collinear order, 6.4 meV per spin below this order. That gain is 1.6% of the cooled state's energy. In that state the V4–V4 pairs at 3.04 Å that are parallel in this order have a mean cosine of −1.00, and the V4–V4 pairs at 4.24 Å that are parallel in this order have a mean cosine of −1.00.", "In a classical Monte Carlo (UppASD) the cooled state orders at 2290 K, against 3550 K in mean field. Since that state isn't the collinear order that was calculated, neither of its temperatures is given as a value.", "The response is on a k-mesh of 784 points, with a smearing of 0.1 eV.", "A metal's distant couplings converge slowly. In our test on 142 metals of up to 16 atoms, by the force theorem, a k-mesh 1.5 times as fine, with the couplings faded out by 36 Å, changed the mean-field temperature by a median 1%. It changed those stiffnesses and magnon speeds that we would give as values by a median 3%, and one in ten by over 14%, and it reversed the order's stability against small turns in 9 of the metals.", "The remaining notes are on the crystal's structure and ground state.", "Learned potentials relaxed some other structures of this formula and put them higher, and DFT didn't calculate them, so one may still be lower."]}, "run_times": {"this_property": ["r²SCAN single point (10 atoms, 128 k-points, spin-polarised, light settings): 13 s on 4 vCPUs (AMD EPYC).", "r²SCAN single point with exchange couplings (10 atoms, 784 k-points, spin-polarised): 24 min on 16 vCPUs (Intel Xeon).", "UppASD, classical Heisenberg Monte Carlo temperature scan with the model's ground state (9 spins and 18,131 couplings per cell, supercells of some thousands of spins): 56 min on 4 vCPUs (Intel Xeon).", "Together these used 10 vCPU-hours."]}}